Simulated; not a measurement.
{"formula": "CsRbCeBr6", "space_group": "P-31c", "property": "band gap", "method": {"name": "HSE06, without phonons or spin–orbit coupling, but for the values that name the coupling", "program": "dft", "known_error": "In our three tests on gaps that end in an empty f level, HSE06 without spin–orbit coupling lay 0 to 1.1 eV above the measured optical gap."}, "notes": ["HSE06's band edges were sought on its k-mesh, at points where the ground state's bands lie at or near their edges, and where its own levels pointed to a narrower gap. So a place that symmetry doesn't fix is usually taken from those bands, and is only rough.", "Coordinates of k are in the reciprocal axes of the conventional cell.", "The remaining notes are on the crystal's structure and ground state.", "r²SCAN leaves the 4f electron of trivalent Ce at the Fermi level, which can make an insulator a metal. A partly filled 4f shell has several states in r²SCAN, and a calculation can end in one that is up to 0.1 eV per atom above the lowest."], "caution": "The crystal's structure or ground state is in some doubt; see the notes after the results.", "structure": {"cell": {"a": 8.441, "c": 12.702}, "sites": [["Cs", "2b", 0, 0, 0], ["Rb", "2c", "1/3", "2/3", 0.25], ["Ce", "2d", "2/3", "1/3", 0.25], ["Br", "12i", 0.057, 0.4018, 0.6247]], "relaxed_in": "r²SCAN+rVV10", "starting_structure": "a calculated one from the Alexandria database"}, "values": {"band_gap_eV": 2.61, "gap_type": "indirect", "valence_top_at": "near k = (0.67, −0.33, 0.33)", "conduction_bottom_at": "Γ", "least_direct_gap_eV": 2.65, "least_direct_gap_at": "near k = (0.67, −0.33, 0.33)", "band_gap_with_spin_orbit_eV": 2.52}, "ground_state": {"method": "r²SCAN+rVV10", "program": "dft", "energy_above_hull_meV_per_atom": 76, "band_gap_eV": 1.45, "magnetic_order": "none"}, "notes_on_the_results": {"notes": ["The gap with spin–orbit coupling is HSE06's, less the 0.09 eV that the coupling takes from the gap in r²SCAN on this structure.", "The remaining notes are on the crystal's structure and ground state.", "Its Ce comes out tetravalent, with no moment, which is doubtful in a compound without N, O, F or Cl: in our tests Ce was trivalent in all 30 such compounds that had a gap and a measured structure, though most of their formulas ask for that. So the real crystal, if it exists, may have moments on Ce, and then a narrower gap or none, whatever the method's usual error."]}, "run_times": {"this_property": ["HSE06 single point with band energies (18 atoms, 24 k-points, bands at 1 k-point): 2.2 min on 32 vCPUs (Intel Xeon).", "r²SCAN single point, 2 runs (18 atoms): 22 s (18 k-points) and 37 s (48 k-points) on 4 vCPUs (Intel Xeon).", "r²SCAN single point with band energies, 2 runs (18 atoms, 18 k-points): 11 s (bands at 27 k-points) and 26 s (bands at 33 k-points) on 16 vCPUs (Intel Xeon).", "r²SCAN+SOC single point with band energies (18 atoms, 18 k-points, with a search for the band edges over many further k-points): 24 s on 16 vCPUs (Intel Xeon).", "Together these used 91 vCPU-minutes.", "Of these, the runs added for a study of the band edges with spin–orbit coupling (methods run: r²SCAN, r²SCAN+SOC) used 20 vCPU-minutes.", "A calculation may also rest on runs that weren't added for it."]}}